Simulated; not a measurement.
{"formula": "CoV2S6", "space_group": "C2/m", "property": "lattice thermal conductivity", "of": {"temperature_K": 600}, "method": {"name": "the phonons' Boltzmann equation with three-phonon, four-phonon and isotope scattering but none by electrons or spins, and wave-like tunnelling between branches, on forces from r²SCAN+rVV10", "program": "The DFT code, phono3py 4.13 and FourPhonon 1.3, with our own scripts for the force constants", "known_error": "In our test on six metals, against the lattice's part in published calculations that have the electrons' scattering, three came within 15% and three were about 2 to 4 times too high, and four carbides and nitrides that we checked for their high values were 4 to 9 times too high."}, "notes": ["The crystal is taken as perfectly ordered, and any mixing of its elements on one kind of site, as in a solid solution, would usually lower the conductivity, and greatly if their masses differ widely.", "The conductivity is a mean over directions, for the perfect lattice as it is at 0 K, whether or not that survives to this temperature.", "The force constants were fitted to the forces in 78 randomly displaced supercells, without the long-range forces of Born charges, which need a gap.", "Across weak bonds the value is the least sure: in three layered crystals, other random supercells moved it by 11 to 24%, and the ratio of the best direction to the worst by up to 37%.", "The forces are those of the antiferromagnetic state that was calculated, at 0 K. Heat that the spins carry is left out, and so is their scattering of phonons. That scattering would lower the lattice's part, above all where the spins are disordered.", "The strongest bonds set the cubic forces' share, which says little of a loosely held atom.", "The carriers' medians are weighted by the heat that each mode carries, and that of the free path needn't be the product of the other two. These medians follow whichever modes still carry the heat, so more scattering can raise them.", "The carriers' speed along a direction is only its part that way, and the figures that name no direction are of the mean.", "Branches are counted from the lowest at each wavevector.", "The phonons' mesh has 950 wavevectors, and a listed mode's share of the heat is that of all its equivalent wavevectors together. The modes nearest Γ also stand for the longer waves that the mesh misses, so their shares, and those of the lowest frequencies, depend on the mesh.", "Tunnelling between branches is in the conductivity, and is left out of the shares of the heat and of the medians.", "An element's sites are numbered in the order in which the structure lists them.", "The heat capacity and the diffusivity too are the vibrations' alone.", "The supercells' electrons are smeared by 0.2 eV, which weakens any anomaly that comes from the Fermi surface.", "Wavevectors q are in the reciprocal axes of the conventional cell.", "The remaining notes are on the crystal's structure and ground state.", "Without a U, r²SCAN+rVV10 can turn an insulating sulfide or selenide with moments into a metal, as r²SCAN did GaV₄S₈ in our tests, though most such metals had no gap in HSE06 either.", "r²SCAN+rVV10 can give a metal moments that are too large, or that the real one lacks, and can choose the wrong order."], "caution": "The crystal's structure or ground state is in some doubt; see the notes after the results.", "structure": {"cell": {"a": 11.784, "b": 3.083, "c": 9.565, "beta": 117.33}, "sites": [["Co", "2a", 0, 0, 0], ["V", "4i", 0.3231, 0, 0.7098], ["S", "4i", 0.0073, 0, 0.2326], ["S", "4i", 0.2077, 0, 0.1244], ["S", "4i", 0.3344, 0, 0.4588]], "relaxed_in": "r²SCAN+rVV10", "starting_structure": "a calculated one from the Alexandria database"}, "values": {"conductivity_W_per_m_K": 8.6, "conductivity_by_axis_W_per_m_K": {"a": 1.7, "b": 13, "c": 7.6}, "principal_conductivities_W_per_m_K": [1.4, 11, 13], "isotopically_pure_conductivity_W_per_m_K": 8.6, "conductivity_in_100_nm_grains_W_per_m_K": 5.9, "conductivity_by_axis_within_one_100_nm_grain_W_per_m_K": {"a": 1.0, "b": 10, "c": 4.6}, "frequency_below_which_heat_is_carried_in_100_nm_grains_cm-1": {"50%": 88, "90%": 219}, "percent_of_heat_by_the_lowest_three_branches_in_100_nm_grains": 58, "lattice_thermal_diffusivity_mm2_per_s": 3.7, "isochoric_heat_capacity_MJ_per_m3_K": 2.33, "heat_carriers": {"median_free_path_nm": 30, "median_speed_km_per_s": 3.3, "median_lifetime_ps": 7.9, "percent_of_heat_capacity_that_carries_half_the_heat": 1.8}, "heat_carriers_along_the_best_direction": {"median_speed_km_per_s": 2.7, "median_lifetime_ps": 5.3, "percent_of_heat_capacity_that_carries_half_the_heat": 2.2}, "heat_carriers_along_the_worst_direction": {"median_speed_km_per_s": 1.4, "median_lifetime_ps": 24, "percent_of_heat_capacity_that_carries_half_the_heat": 0.17}, "frequency_below_which_heat_is_carried_cm-1": {"50%": 71, "90%": 195}, "percent_of_heat_by_frequency_cm-1": {"0 to 50": 32, "50 to 75": 20, "75 to 100": 15, "100 to 125": 9, "125 to 150": 5, "150 to 175": 5, "175 to 200": 4, "200 to 225": 3, "225 to 250": 2, "over 250": 4}, "percent_of_heat_by_branch": {"1": 18, "2": 20, "3": 31, "4": 7, "5": 7, "6": 5, "7 to 27": 12}, "modes_that_carry_the_most_heat": [{"branch": 3, "at": "q = (1/5, 0, 0)", "equivalent_wavevectors": 2, "frequency_cm-1": 28, "speed_km_per_s": 5.8, "lifetime_ps": 84, "percent_of_heat": 3.5}, {"branch": 3, "at": "q = (1/5, 0, −1/5)", "equivalent_wavevectors": 2, "frequency_cm-1": 31, "speed_km_per_s": 5.9, "lifetime_ps": 66, "percent_of_heat": 3.2}, {"branch": 3, "at": "q = (0, 0, 1/5)", "equivalent_wavevectors": 2, "frequency_cm-1": 52, "speed_km_per_s": 6.6, "lifetime_ps": 34, "percent_of_heat": 2.0}, {"branch": 3, "at": "q = (0, 1/19, 0)", "equivalent_wavevectors": 2, "frequency_cm-1": 37, "speed_km_per_s": 6.5, "lifetime_ps": 34, "percent_of_heat": 1.5}, {"branch": 2, "at": "q = (1/5, 1/19, 0)", "equivalent_wavevectors": 4, "frequency_cm-1": 30, "speed_km_per_s": 4.2, "lifetime_ps": 41, "percent_of_heat": 1.5}, {"branch": 3, "at": "q = (1/5, 1/19, 0)", "equivalent_wavevectors": 4, "frequency_cm-1": 41, "speed_km_per_s": 5.9, "lifetime_ps": 20, "percent_of_heat": 1.4}, {"branch": 2, "at": "q = (1/5, 1/19, −1/5)", "equivalent_wavevectors": 4, "frequency_cm-1": 32, "speed_km_per_s": 4.3, "lifetime_ps": 34, "percent_of_heat": 1.4}, {"branch": 3, "at": "q = (1/5, 1/19, −1/5)", "equivalent_wavevectors": 4, "frequency_cm-1": 44, "speed_km_per_s": 5.7, "lifetime_ps": 20, "percent_of_heat": 1.4}], "heat_capacity_weighted_anharmonic_linewidth_percent_of_frequency": 1.9, "cubic_forces_at_classical_thermal_displacements_percent_of_harmonic": 22, "four_phonon_percent_of_heat_carrying_phonons_scattering": 8, "tunnelling_percent_of_conductivity": 3}, "ground_state": {"method": "r²SCAN+rVV10", "program": "dft", "energy_above_hull_meV_per_atom": 144, "magnetic_order": "antiferromagnetic", "kind_of_order_is_decided_in_this_method": false}, "notes_on_the_results": {"notes": ["The direction of the lowest principal value lies 10° from a.", "In r²SCAN+rVV10 the crystal has no gap, or one of under 0.1 eV. Heat that electrons carry, which is most of a good metal's, is left out, and so is their scattering of phonons. In our test, InAs, InSb and black phosphorus, whose calculated gaps are under 0.1 eV, came within 13% of their measured conductivities. Cu, TiC and θ-TaN came within 15% of the lattice's part in published calculations that have that scattering, but W was 4 times as high. Al was about 2 to 3.5 times as high as published even without it. TiN, HfN, TaC and NbC, which were checked for their high values, were 4 to 9 times as high as published lattice parts.", "The conductivity would be 9% higher without four-phonon scattering, and 3% lower in the relaxation-time approximation.", "Our own correction for the longest sound waves, which phono3py's mesh samples poorly, gives 10% of the conductivity.", "The grains' walls are taken to scatter every phonon. The conductivity in grains includes 0.22 W/(m K) of tunnelling, which was calculated again with the walls' scattering added to the modes' widths. The values by axis within one grain include tunnelling.", "By the fitted force constants, the lowest optical mode at Γ is 108 cm⁻¹, moving the atoms mostly along b, with 59% of its kinetic energy on S (39% on S2 and 17% on S1) and 41% on V; and the lowest mode of the waves that double the cell, at q = (1, 0, 1/2), is 35 cm⁻¹, moving the atoms mostly along b, with 54% of its kinetic energy on S (19% on S3 and 19% on S1), 29% on V and 17% on Co. Under 40 cm⁻¹ the fit can be off by tens of cm⁻¹, and can hide a weak instability. A mode can be low because its atoms are heavy, so these shares needn't show which atom is held most loosely.", "A separate calculation of its harmonic spectrum, by frozen waves, found no imaginary mode at its own wavevectors.", "The remaining notes are on the crystal's structure and ground state.", "The magnetic order is undecided, since the lowest states are too close to rank with confidence."]}, "run_times": {"this_property": ["Drawing of randomly displaced supercells: 2 s on 4 vCPUs (Intel Xeon).", "r²SCAN+rVV10 single point, 82 runs (spin-polarised): from 33 s (72 atoms, 12 k-points) to 6.1 min (90 atoms, 3×3×3 k-mesh) on 16 vCPUs, summing to 2.9 h.", "phono3py and FourPhonon, phonon Boltzmann transport with three-phonon scattering and randomly sampled four-phonon processes, after a fit of force constants to given forces (9 atoms, 950 three-phonon q-points): 4.2 min on 16 vCPUs (Intel Xeon).", "Together these used 47 vCPU-hours."]}}